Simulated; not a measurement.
{"formula": "Cs2NaRh3F12", "space_group": "R-3m", "property": "electric field gradients and quadrupole couplings", "method": {"name": "r²SCAN", "program": "dft", "known_error": "In our tests on 74 crystals, 83 quadrupole couplings of various elements lay typically 10% from the measured ones, and within 25% four times in five, though small ones can be far off."}, "notes": ["The gradients are for atoms at rest. Vzz is the tensor's principal value of largest size. A coupling is the size of eQVzz/h, for the isotope's tabulated quadrupole moment Q (Stone, IAEA, INDC(NDS)-0833, 2021). A site's number counts its element's sites in the structure's order.", "The remaining notes are on the crystal's structure and ground state.", "In our tests on compounds of Rh, Ir, Pd, Pt or Au with oxygen or a halogen, the gap in r²SCAN was typically 30 to 50% narrower than HSE06's, which may itself be too wide."], "values": {"sites": {"Cs": {"Vzz_1e21_V_per_m2": -0.81, "asymmetry": 0.0, "isotope": "133Cs", "quadrupole_coupling_size_MHz": 0.067, "highest_NQR_line_MHz": 0.014}, "Na": {"Vzz_1e21_V_per_m2": 0.21, "asymmetry": 0.0, "Vzz_axis": "along c", "isotope": "23Na", "quadrupole_coupling_size_MHz": 0.54, "highest_NQR_line_MHz": 0.27}, "Rh": {"Vzz_1e21_V_per_m2": -11.9, "asymmetry": 0.03}, "F1": {"Vzz_1e21_V_per_m2": 16.8, "asymmetry": 0.67}, "F2": {"Vzz_1e21_V_per_m2": 16.1, "asymmetry": 0.02}}}, "structure": {"cell": {"a": 7.354, "c": 18.981}, "sites": [["Cs", "6c", 0, 0, 0.3726], ["Na", "3a", 0, 0, 0], ["Rh", "9d", 0.5, 0, 0.5], ["F", "18h", 0.137, 0.863, 0.1825], ["F", "18h", 0.1483, 0.8517, 0.936]], "relaxed_in": "r²SCAN", "starting_structure": "a calculated one from the Alexandria database"}, "ground_state": {"method": "r²SCAN", "program": "dft", "energy_above_hull_meV_per_atom": 8, "magnetic_order": "none"}, "notes_on_the_results": {"notes": ["The remaining notes are on the crystal's structure and ground state.", "The crystal lies 8 meV per atom above another structure of this formula, one built by analogy with a form of Cs₂NaCr₃F₁₂, in space group P2_1/m."]}, "run_times": {"this_property": ["r²SCAN single point with electric field gradients (18 atoms, 5×5×5 k-mesh): 23 s on 4 vCPUs (Intel Xeon)."]}}